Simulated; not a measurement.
{"molecule": "ZnFI", "what": "The cross section and rate for the ionisation of fluoroiodozinc by electrons, with its polarisability, in the gas", "formula": "FIZn", "about": "Each species is calculated as one molecule in vacuum, in its lowest form found. Molecules are chosen to fill series, and some have never been made.", "series": ["The ions of MFI, in the gas", "The ions of ZnIX, in the gas", "The ions of ZnFX, in the gas", "The ions of ZnF₂₋ₙIₙ, in the gas"], "method": {"structure": "The lowest form found of the neutral, a singlet, from starts that the learned potential OrbMol-v2 proposed. It was relaxed in ωB97X-D3(BJ), in PySCF.", "cross_section": "The binary-encounter-Bethe (BEB) model of Kim and Rudd (Phys. Rev. A 50, 3954), a formula with no fitted constant, on the binding and kinetic energies of Hartree–Fock orbitals from PySCF 2.15.1. Those are in def2-TZVP. The level with the largest share (93%) of the orbital that ωB97X-D3(BJ)'s ion lacks is moved to ωB97M-V's vertical ionisation energy, as is any that lies above that, and the others keep Hartree–Fock's energies, which are often too deep. The rates depend strongly on those levels, so they're rougher than the peak. It's the total over all the ions that a collision gives, but leaves out excitation followed by autoionisation. Orbitals of like energies are listed together. Atoms beyond Ne have that basis uncontracted, and SBKJC core potentials, after Huo and Kim (Chem. Phys. Lett. 319, 576). Ionisation from those cores is left out.", "on_G₀W₀'s_levels": "The same sum, on ωB97X-D3(BJ)'s orbitals in that basis, with their binding energies from PySCF's G₀W₀ (density-fitted, by analytic continuation), and with no level moved. Each estimates a band of the photoelectron spectrum, without spin–orbit coupling, though beyond about 20 eV a real band often breaks up into satellites. Levels that DFT puts deeper than 40 eV only keep DFT's energies, and are marked so. A level's make-up is Löwdin's, in the free atoms' orbitals.", "dipole_and_polarisability": "ωB97M-V without its VV10 term, in PySCF, with all electrons in x2c-TZVPPall and diffuse functions. The polarisability is the electronic part alone, from the dipole in small static fields."}, "checks_against_measurements": ["On 13 measured peak cross sections of main-group molecules (etchants, CO2 and halides of Si, Ga, Ge and Sn), BEB on Hartree–Fock's levels is off by a mean of 1.54 Å² (20.6%), and it misses the limits that were set beforehand (20% in values, 50% in their differences, and 85% of those with the right sign). Its mean signed error is -9.8%, and its largest is 3.71 Å². Its differences between related molecules are 38% off, and 10 of the 11 that are clearly not zero have the right sign. On those 13, BEB on G₀W₀'s levels is off by 22.7%, and misses the limits too. On 7 more (alcohols, oxides of nitrogen and C2H2), which are too few to judge, the two are off by 12.5% and 20.6%, or 16.1% and 19.5% with a rough value for SiMe4.", "The rates, and the cross sections away from the peak, aren't checked.", "On 240 measured photoelectron bands up to 20 eV, of 50 small closed-shell molecules with no metal (matched in order), G₀W₀ is off by a mean of 0.24 eV (1.6%) and at most 1.0 eV, which passes the limit of 3% that was set beforehand. On 58 measured first bands of closed shells, many with heavy atoms, G₀W₀ is off by a mean of 0.15 eV (1.3%) and at most 0.5 eV, which passes the limit of 3% that was set beforehand. Radicals' aren't checked.", "On 16 measured polarisabilities (of hydrides, halides, three metallocenes and OsO4), ωB97M-V is off by a mean of 0.31 Å³ (3.6%), which passes the limit of 6% that was set beforehand, as do its trends. It had no case like this one, so this counts as unchecked."], "vertical_ionisation_energy_eV": {"ωB97M-V": 10.19, "PBE0-D3(BJ)": 10.24, "r²SCAN-D4": 10.18, "B2GP-PLYP-D3(BJ)": 10.21, "CCSD(T)": 10.22}, "Hartree–Fock_orbitals_[binding_eV,kinetic_eV,electrons]": [[10.7, 15.0, 4, "moved to the ionisation energy"], [12.4, 17.7, 2], [15.7, 87.5, 4], [16.2, 93.0, 2], [23.0, 220.7, 2], [23.5, 299.5, 8], [24.9, 70.3, 2], [40.6, 105.5, 2], [108.0, 151.1, 6], [160.2, 79.1, 2], [713.5, 1013.5, 2]], "BEB_cross_section_Å²": {"12 eV": 0.677, "15 eV": 1.98, "20 eV": 3.92, "30 eV": 6.28, "50 eV": 8.01, "70 eV": 8.31, "100 eV": 8.05, "200 eV": 6.6, "500 eV": 4.16, "1000 eV": 2.64}, "its_peak": {"eV": 70, "Å²": 8.31}, "BEB_rate_coefficient_for_Maxwellian_electrons_m³_per_s": {"kT = 2 eV": {"value": 3.2e-16, "with_the_methods'_highest_and_lowest_ionisation_energies": [3.2e-16, 3.3e-16]}, "kT = 3 eV": {"value": 2.5e-15, "with_the_methods'_highest_and_lowest_ionisation_energies": [2.4e-15, 2.5e-15]}, "kT = 5 eV": {"value": 1.4e-14, "with_the_methods'_highest_and_lowest_ionisation_energies": [1.4e-14, 1.4e-14]}, "kT = 10 eV": {"value": 6.6e-14, "with_the_methods'_highest_and_lowest_ionisation_energies": [6.6e-14, 6.6e-14]}}, "on_G₀W₀'s_levels": {"G₀W₀_levels_[binding_eV,kinetic_eV,electrons,make-up]": [[10.5, 18.4, 4, "97% I 5p"], [12.2, 22.9, 2, "75% I 5p"], [13.8, 91.9, 4, "95% F 2p"], [14.5, 102.6, 2, "70% F 2p"], [18.7, 258.1, 2, "82% Zn 3d"], [18.9, 298.4, 8, "98% Zn 3d"], [21.6, 17.6, 2, "90% I 5s"], [34.9, 106.6, 2, "94% F 2s"], [92.1, 150.4, 6, "100% Zn 3p", "DFT's"], [139.4, 78.7, 2, "100% Zn 3s", "DFT's"], [672.4, 1012.9, 2, "100% F 1s", "DFT's"]], "BEB_cross_section_Å²": {"12 eV": 0.481, "15 eV": 1.75, "20 eV": 3.73, "30 eV": 6.42, "50 eV": 8.46, "70 eV": 8.9, "100 eV": 8.72, "200 eV": 7.27, "500 eV": 4.64, "1000 eV": 2.96}, "its_peak": {"eV": 75, "Å²": 8.91}, "BEB_rate_coefficient_for_Maxwellian_electrons_m³_per_s": {"kT = 2 eV": 2.6e-16, "kT = 3 eV": 2.2e-15, "kT = 5 eV": 1.4e-14, "kT = 10 eV": 6.6e-14}, "agreement": "Its first level, at 10.49 eV, is within 1% of ωB97M-V's vertical ionisation energy without its spin–orbit shift. Its peak is 7% above that on Hartree–Fock's levels, and its rate at kT = 3 eV is 12% below theirs."}, "in_ωB97M-V": {"dipole_moment_D": 1.44, "mean_polarisability_Å³": 8.39}, "atoms_in_ωB97X-D3(BJ)_Å": "Zn 0.000 0.000 0.000; F -1.383 0.527 0.936; I 1.884 -0.714 -1.268", "run_times": ["ωB97X-D3(BJ) relaxations of a neutral species, with its vibrations, and its single points in four functionals and with spin–orbit coupling, and its ions at that structure, its Hartree–Fock orbitals and its dipole in small fields, in PySCF (3 atoms): 166 s on 4 vCPUs (AMD EPYC).", "ωB97X-D3(BJ) single points of a neutral and its cation, with the neutral's Hartree–Fock orbitals and G0W0 levels, in PySCF (3 atoms): 24 s on 4 vCPUs (AMD EPYC)."]}